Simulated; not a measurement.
{"material": "amorphous SiO₂/largely crystalline HfO₂ with an oxide layer of 50% Ce and 50% Dy", "family": "dipole layers between amorphous silica and largely crystalline hafnia", "design": {"dopant": "Ce", "codopant": "Dy", "share": 50}, "added_cations_1e14_per_cm2": {"Ce": 3.63, "Dy": 3.63}, "method": "Learned potentials made this structure. NEP89 quenched the two films, and PET-MAD relaxed them, and then, with every mass set to 25 u, melted the middle of the stack at 5000 K, held it at 3200 K for 4.5 ps, cooled it to 1400 K in 9 ps and then to 100 K, and relaxed it. r²SCAN in our DFT code at 500 eV (PAW, Γ point, dipole correction) then relaxed it for up to 12 steps, towards 0.12 eV/Å. Atoms tagged 0 stayed where the potentials put them, and those tagged 2 moved as one body. The undoped stacks' and crystalline oxides' values were calculated beforehand in our DFT code, with the same PAW files. A threshold shift is the vacuum step of a blank, which is the same stack with a layer of HfO₂, less this stack's. The learned potential is poor for open 4f shells, so it melted Y in place of Dy, and only the DFT relaxation tells the two apart. There Dy is trivalent, with its 4f electrons held in the core, so their levels are left out of the gap.", "check_against_measurements": "This method missed its check: for six elements, differences between mean shifts were 0.32 V off, where 0.25 was allowed and predicting no change gives 0.44. That supports a large change's direction, and not its size. The other quantities are unchecked. No measured shift was compared for Ce. Measured with Dy alone, in other stacks: about −0.25 V from a 1 nm cap, of which an unknown share reached the interface (Van Elshocht et al., Journal of Vacuum Science and Technology B 27, 209, 2009).", "limits": "There is no silicon channel, gate metal or fixed charge, and the layer was put at the interface by hand. The potentials have no explicit long-range electrostatics. PET-MAD's energies favour large dipoles more than r²SCAN's do, so it probably exaggerates differences between layers. The slab's free faces can set its gap. The melt's height is fixed by an assumed volume for each oxide, which the added thickness mostly repeats.", "note": "This is one small glass. Its step scatters from glass to glass by 0.6 to 1.2 V, depending on the layer, so only the mean of many is a prediction. A state's shares are as our DFT code divides it among the atoms, and another division would give other shares.", "caution": "Some of these results are doubtful; see the notes after them.", "zero_of_the_shifts": "The blank only adds HfO₂ to HfO₂, which should shift nothing, yet its vacuum step lies 0.26 ± 0.05 V from that of the stack with no layer, for an unknown cause. So the zero of these shifts is unsure by about that much, and those from the blank were mostly more negative than the measured ones.", "threshold_shift_of_all_cells_V": {"mean": -0.493, "standard_error": 0.064, "cells": 121, "mean_from_the_stack_with_no_layer": -0.224}, "r2SCAN": {"vacuum_step_hafnia_less_silica_eV": -0.878, "slab_gap_eV": 1.057, "highest_filled_state_shares": {"O": 0.94, "Si": 0.0, "Hf": 0.05, "Dy": 0.0, "Ce": 0.01}, "lowest_empty_state_shares": {"O": 0.04, "Si": 0.0, "Hf": 0.0, "Dy": 0.0, "Ce": 0.96}, "threshold_shift_V": -0.913, "largest_force_left_eV_per_angstrom": 0.082, "dopants": {"Ce": {"effective_coordination_number": 5.62, "oxygen_bond_angstrom": 2.298, "share_of_its_oxygens_on_Si": 0.23, "share_of_its_oxygens_on_Hf": 0.77}, "Dy": {"effective_coordination_number": 5.3, "oxygen_bond_angstrom": 2.274, "share_of_its_oxygens_on_Si": 0.82, "share_of_its_oxygens_on_Hf": 0.32}}, "Si_O_Si_bridges": 39, "oxygens_on_one_Si": 18, "O_O_bonds": 0}, "structure_from_the_learned_potentials": {"cell_angstrom": [10.5, 10.5, 29.0], "elements": "O O Si O Si O Si O O O O Si O Si O O Si O O O O O O Si O O O O Si O O O Si Si Si O O Si O O Si O Si O O Si Si O O Si O Si Si O Si Si O O O O O O O O O O O Si O O Si Si Hf O O Hf O Hf Hf O O O O O O Hf O Hf O O O O O Hf Hf O Hf Hf O O Hf Hf O O Hf Hf Hf O O Hf O Hf O O O O O O Hf Hf O O O Hf O Hf O O O O O O O O O O O O Hf O O O Hf Hf O O O O Dy Ce Dy O O O O O Dy Ce O O Ce O Ce O Dy O", "tags": "1110001100010010101011111100111101111010010011000101000010111001101101012222221122122222112122221221112112112121112222121212112111211111211211211111111111111111111111", "positions_angstrom": [[6.992, 2.788, 10.348], [3.036, 5.719, 9.849], [2.21, 6.828, 10.726], [10.055, 2.446, 8.892], [4.059, 4.326, 5.942], [10.076, 6.903, 7.734], [6.694, 2.023, 14.534], [3.482, 1.736, 10.649], [9.13, 8.247, 5.856], [6.52, 6.773, 7.697], [8.006, 0.011, 5.788], [4.483, 8.905, 10.671], [5.602, 4.932, 5.876], [1.937, 6.441, 5.634], [1.264, 7.606, 9.672], [5.473, 0.71, 6.525], [7.677, 6.661, 11.131], [7.048, 4.171, 7.929], [8.915, 6.179, 12.048], [9.766, 10.467, 7.64], [9.273, 0.353, 10.113], [5.453, 8.083, 9.655], [3.602, 9.817, 9.648], [2.996, 0.78, 9.398], [4.847, 4.013, 9.519], [9.97, 0.156, 12.953], [3.003, 5.303, 5.096], [2.064, 6.485, 7.26], [1.935, 2.417, 14.687], [6.277, 2.55, 13.046], [2.003, 3.46, 9.036], [1.101, 2.797, 11.288], [3.913, 1.186, 6.369], [8.986, 10.464, 11.66], [6.485, 4.043, 9.477], [5.8, 5.31, 13.643], [7.98, 2.861, 15.183], [9.46, 9.825, 6.15], [6.801, 5.331, 10.467], [7.665, 1.368, 7.982], [1.809, 9.397, 5.892], [7.988, 7.505, 9.74], [6.841, 5.403, 6.874], [6.835, 9.361, 7.901], [8.564, 8.911, 11.862], [0.94, 2.429, 9.721], [6.793, 7.977, 8.756], [0.389, 10.054, 5.367], [3.007, 0.001, 5.659], [2.689, 2.645, 11.816], [3.948, 2.685, 5.65], [3.325, 4.374, 8.987], [1.074, 7.456, 8.095], [0.328, 6.162, 5.33], [9.141, 1.09, 8.657], [9.542, 6.713, 6.208], [4.098, 3.688, 20.215], [3.537, 4.511, 7.423], [5.126, 9.656, 11.897], [2.528, 1.927, 13.246], [8.707, 3.228, 12.366], [3.166, 1.264, 7.814], [1.465, 8.93, 7.455], [5.008, 10.038, 16.844], [3.51, 7.681, 11.279], [2.218, 7.992, 5.13], [3.308, 6.932, 15.584], [7.428, 2.409, 11.888], [8.254, 5.712, 6.094], [1.393, 0.872, 9.528], [6.946, 0.243, 7.031], [6.23, 5.937, 15.014], [9.674, 8.769, 23.466], [2.67, 2.271, 21.897], [7.919, 4.675, 23.893], [7.923, 0.861, 22.378], [9.668, 2.274, 21.894], [4.421, 0.861, 22.381], [8.257, 7.719, 16.422], [0.252, 9.24, 16.512], [2.67, 7.519, 21.881], [0.922, 9.913, 23.898], [5.476, 2.283, 15.552], [7.925, 9.918, 23.899], [9.672, 4.992, 22.078], [6.173, 8.77, 23.47], [6.171, 10.246, 22.089], [0.924, 6.107, 22.361], [10.083, 1.017, 17.874], [8.004, 9.069, 19.754], [4.419, 9.917, 23.904], [8.007, 9.637, 16.973], [9.677, 7.52, 21.878], [2.672, 3.525, 23.479], [6.171, 3.528, 23.474], [7.92, 2.232, 23.85], [2.726, 2.35, 19.722], [9.67, 3.526, 23.476], [9.673, 10.246, 22.082], [4.96, 8.522, 19.087], [4.632, 8.013, 16.854], [4.132, 1.409, 16.828], [4.423, 2.23, 23.854], [4.365, 6.285, 20.374], [6.126, 6.605, 19.465], [0.922, 0.86, 22.376], [9.747, 2.109, 19.517], [0.675, 6.248, 20.097], [0.922, 7.471, 23.837], [1.117, 10.224, 18.139], [0.922, 4.669, 23.894], [3.362, 4.923, 16.589], [9.086, 3.747, 18.324], [6.363, 4.62, 18.988], [6.172, 4.993, 22.073], [7.925, 7.477, 23.832], [6.167, 2.272, 21.894], [2.674, 4.99, 22.08], [9.491, 7.807, 19.833], [7.923, 6.11, 22.359], [0.002, 6.366, 14.843], [4.423, 4.674, 23.895], [8.009, 6.372, 20.253], [2.672, 8.768, 23.469], [1.508, 5.71, 17.257], [1.385, 7.555, 15.847], [0.918, 2.226, 23.851], [6.042, 1.945, 18.107], [0.731, 8.858, 19.515], [0.982, 3.495, 19.372], [6.174, 7.522, 21.88], [7.806, 5.688, 15.505], [0.927, 1.05, 20.193], [6.625, 7.383, 17.628], [6.072, 7.607, 15.156], [4.08, 6.385, 17.998], [4.426, 7.476, 23.832], [3.507, 3.221, 17.689], [5.796, 2.845, 19.958], [2.672, 10.244, 22.085], [7.9, 1.414, 20.097], [4.548, 1.16, 20.258], [4.422, 6.108, 22.36], [0.116, 5.106, 18.532], [2.546, 3.875, 15.109], [7.598, 0.781, 11.897], [2.495, 1.262, 15.704], [9.482, 6.907, 17.918], [4.842, 5.601, 11.82], [2.833, 7.507, 19.51], [9.433, 4.223, 14.081], [8.717, 8.613, 14.619], [5.416, 5.108, 16.179], [7.247, 0.483, 14.528], [3.443, 4.032, 11.949], [1.279, 8.574, 14.158], [7.047, 3.765, 17.078], [6.604, 10.167, 18.677], [1.348, 6.421, 11.979], [2.577, 8.585, 17.488], [9.47, 0.209, 15.213], [2.792, 0.801, 18.336], [10.317, 7.712, 12.994], [0.296, 2.52, 14.73], [6.715, 9.126, 13.222], [6.48, 7.254, 12.031]]}, "structure_after_r2SCAN": {"cell_angstrom": [10.5, 10.5, 29.0], "elements": "O O Si O Si O Si O O O O Si O Si O O Si O O O O O O Si O O O O Si O O O Si Si Si O O Si O O Si O Si O O Si Si O O Si O Si Si O Si Si O O O O O O O O O O O Si O O Si Si Hf O O Hf O Hf Hf O O O O O O Hf O Hf O O O O O Hf Hf O Hf Hf O O Hf Hf O O Hf Hf Hf O O Hf O Hf O O O O O O Hf Hf O O O Hf O Hf O O O O O O O O O O O O Hf O O O Hf Hf O O O O Dy Ce Dy O O O O O Dy Ce O O Ce O Ce O Dy O", "tags": "1110001100010010101011111100111101111010010011000101000010111001101101012222221122122222112122221221112112112121112222121212112111211111211211211111111111111111111111", "positions_angstrom": [[6.773, 2.624, 10.181], [2.894, 5.686, 9.828], [2.116, 6.799, 10.732], [10.055, 2.446, 8.892], [4.059, 4.326, 5.942], [10.076, 6.903, 7.734], [6.396, 1.984, 14.345], [3.45, 1.709, 10.644], [9.13, 8.247, 5.856], [6.52, 6.773, 7.697], [8.006, 0.011, 5.788], [4.408, 8.861, 10.622], [5.602, 4.932, 5.876], [1.937, 6.441, 5.634], [1.221, 7.626, 9.674], [5.473, 0.71, 6.525], [7.661, 6.574, 11.104], [7.048, 4.171, 7.929], [8.844, 6.072, 12.094], [9.766, 10.467, 7.64], [9.257, 0.382, 10.119], [5.432, 8.065, 9.633], [3.549, 9.775, 9.587], [2.975, 0.756, 9.384], [4.803, 4.127, 9.542], [9.764, 0.221, 12.977], [3.003, 5.303, 5.096], [2.064, 6.485, 7.26], [1.701, 2.529, 14.581], [6.013, 2.407, 12.818], [1.991, 3.412, 8.979], [1.072, 2.811, 11.247], [3.913, 1.186, 6.369], [8.896, 10.445, 11.63], [6.438, 4.002, 9.434], [5.889, 5.153, 13.418], [7.695, 2.832, 14.948], [9.46, 9.825, 6.15], [6.852, 5.217, 10.459], [7.665, 1.368, 7.982], [1.809, 9.397, 5.892], [7.978, 7.436, 9.724], [6.841, 5.403, 6.874], [6.835, 9.361, 7.901], [8.577, 8.862, 11.772], [0.934, 2.408, 9.698], [6.793, 7.977, 8.756], [0.389, 10.054, 5.367], [3.007, 0.001, 5.659], [2.647, 2.635, 11.796], [3.948, 2.685, 5.65], [3.268, 4.375, 8.97], [1.074, 7.456, 8.095], [0.328, 6.162, 5.33], [9.141, 1.09, 8.657], [9.542, 6.713, 6.208], [3.962, 3.709, 20.047], [3.537, 4.511, 7.423], [4.983, 9.635, 11.859], [2.405, 1.941, 13.225], [8.48, 3.028, 12.138], [3.166, 1.264, 7.814], [1.465, 8.93, 7.455], [4.836, 10.064, 16.618], [3.461, 7.618, 11.226], [2.218, 7.992, 5.13], [3.223, 6.952, 15.45], [7.182, 2.22, 11.706], [8.254, 5.712, 6.094], [1.374, 0.847, 9.518], [6.946, 0.243, 7.031], [6.137, 5.885, 14.786], [9.494, 8.802, 23.244], [2.49, 2.305, 21.675], [7.739, 4.709, 23.671], [7.743, 0.895, 22.156], [9.488, 2.307, 21.672], [4.241, 0.895, 22.159], [8.303, 7.601, 16.171], [0.13, 9.335, 16.344], [2.491, 7.553, 21.659], [0.742, 9.947, 23.676], [5.144, 2.282, 15.295], [7.745, 9.951, 23.677], [9.492, 5.026, 21.856], [5.993, 8.804, 23.248], [5.991, 10.28, 21.867], [0.744, 6.14, 22.139], [9.854, 1.07, 17.665], [7.941, 9.212, 19.523], [4.239, 9.95, 23.682], [7.91, 9.6, 16.735], [9.497, 7.553, 21.656], [2.493, 3.558, 23.257], [5.992, 3.562, 23.252], [7.74, 2.265, 23.628], [2.578, 2.417, 19.523], [9.49, 3.559, 23.254], [9.494, 10.28, 21.86], [4.954, 8.564, 18.833], [4.603, 8.024, 16.619], [3.905, 1.423, 16.634], [4.244, 2.263, 23.632], [4.207, 6.348, 20.149], [5.971, 6.61, 19.194], [0.742, 0.894, 22.154], [9.567, 2.179, 19.31], [0.544, 6.277, 19.911], [0.742, 7.504, 23.615], [0.941, 10.316, 18.002], [0.742, 4.703, 23.672], [3.276, 4.959, 16.433], [8.945, 3.809, 18.102], [6.213, 4.618, 18.773], [5.992, 5.026, 21.851], [7.745, 7.511, 23.61], [5.987, 2.306, 21.672], [2.494, 5.023, 21.858], [9.33, 7.861, 19.641], [7.743, 6.144, 22.137], [-0.325, 6.698, 15.041], [4.244, 4.707, 23.673], [7.842, 6.434, 20.016], [2.492, 8.802, 23.247], [1.48, 5.804, 17.189], [1.326, 7.671, 15.791], [0.738, 2.26, 23.629], [5.906, 1.957, 17.852], [0.595, 8.872, 19.309], [0.82, 3.53, 19.195], [5.994, 7.556, 21.658], [7.702, 5.662, 15.328], [0.72, 1.067, 19.947], [6.586, 7.325, 17.349], [5.9, 7.534, 14.866], [4.074, 6.423, 17.802], [4.246, 7.51, 23.61], [3.372, 3.243, 17.539], [5.656, 2.856, 19.735], [2.492, 10.278, 21.863], [7.695, 1.511, 19.866], [4.418, 1.175, 20.009], [4.243, 6.142, 22.138], [0.0, 5.154, 18.343], [2.379, 3.96, 14.99], [7.399, 0.598, 11.753], [2.15, 1.377, 15.662], [9.414, 6.93, 17.774], [4.807, 5.556, 11.653], [2.656, 7.5, 19.287], [9.093, 4.188, 13.754], [8.559, 8.676, 14.441], [5.296, 5.069, 15.933], [6.955, 0.454, 14.432], [3.394, 4.023, 11.918], [1.326, 8.513, 14.019], [6.937, 3.788, 16.896], [6.434, 10.221, 18.482], [1.232, 6.406, 11.969], [2.47, 8.636, 17.356], [9.142, 0.239, 15.234], [2.642, 0.817, 18.191], [10.236, 7.762, 12.976], [0.085, 2.75, 14.528], [6.613, 9.089, 13.104], [6.446, 7.215, 11.937]]}, "notes_on_the_results": {"known_limit": "Where our DFT code holds a lanthanide's 4f shell in the core, it uses pslibrary's PAW files with an added f projector. That projector was set by agreement with VASP, so a repeat in VASP isn't wholly independent. "}, "run_times": ["melt and quench of 2 cells with the learned potential PET-MAD, 64 runs (166 atoms): 2,069 to 6,482 s each on 4 vCPUs (AMD EPYC, Intel Xeon).", "r²SCAN relaxation in our DFT code, 128 runs (166 atoms): 449 to 12,205 s each on 16 vCPUs (AMD EPYC, Intel Xeon).", "HSE06 single point in our DFT code, 3 runs (166 atoms): 586 to 864 s each on 16 vCPUs (AMD EPYC, Intel Xeon)."]}